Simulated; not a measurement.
{"formula": "BaSrAs2", "space_group": "P-62m", "property": "electronic permittivity and Born charges", "method": {"name": "HSE06 perturbation theory, with the ions held, on the structure from r²SCAN+rVV10", "program": "dft", "known_error": "In our tests of HSE06 on 19 crystals without moments, the electronic permittivity was typically 2% from the measured one, and at worst 35% too low."}, "notes": ["The indices and the reflectance, at normal incidence, hold well below the gap and above the vibrations, and the polarisability is by Clausius and Mossotti's relation. A single permittivity is a mean over directions, and the single index and the reflectance follow from the mean electronic permittivity. The principal indices are listed lowest first, and the birefringence is their spread.", "Tensors have x along a and y in the plane of a and b, and a Born tensor is that of the atom at its site's listed position, with a row for each direction of the field. An element's sites are numbered in the structure's order.", "The structure's stability wasn't tested in HSE06."], "caution": "Some of these results are doubtful; see the notes after them.", "structure": {"cell": {"a": 8.555, "c": 6.297}, "sites": [["Ba", "3f", 0.3098, 0, 0], ["Sr", "3g", 0.6481, 0, 0.5], ["As", "2e", 0, 0, 0.3056], ["As", "4h", "1/3", "2/3", 0.2092]], "relaxed_in": "r²SCAN+rVV10", "starting_structure": "a calculated one from the Open Quantum Materials Database"}, "values": {"electronic_permittivity": 7.29, "refractive_index": 2.7, "principal_refractive_indices": [2.474, 2.474, 3.104], "birefringence": 0.63, "reflectance_below_the_gap": 0.211, "electronic_polarisability_Å3_per_formula_unit": 21.5, "electronic_permittivity_tensor": [[6.12, 0, 0], [0, 6.12, 0], [0, 0, 9.63]], "born_charges_e": [{"site": "Ba", "mean": 2.01, "tensor": [[2.18, 0, 0], [0, 2.03, 0], [0, 0, 1.82]]}, {"site": "Sr", "mean": 2.28, "tensor": [[2.14, 0, 0], [0, 2.18, 0], [0, 0, 2.51]]}, {"site": "As1", "mean": -2.15, "tensor": [[-2.16, 0, 0], [0, -2.16, 0], [0, 0, -2.13]]}, {"site": "As2", "mean": -2.14, "tensor": [[-2.12, 0.03, 0], [-0.03, -2.12, 0], [0, 0, -2.19]]}]}, "ground_state": {"method": "r²SCAN+rVV10", "program": "dft", "energy_above_hull_meV_per_atom": 41, "magnetic_order": "none"}, "notes_on_the_results": {"notes": ["The DFT code puts the error of ε∞ from its k-points at 0.22, or 3.0% of its mean, which is within the 5% that we allow.", "Where the gap without exact exchange is narrow or closed, as it is here, HSE06's electronic permittivity can be far off.", "The remaining notes are on the crystal's structure and ground state.", "Another structure of this formula, one from OQMD in space group P-62m too but with its atoms arranged differently, lies 38 meV per atom below the crystal.", "In r²SCAN+rVV10, a gap as narrow as this crystal's is often half the real one, or less."]}, "run_times": {"this_property": ["HSE06 single point (12 atoms, 36 k-points): 65 s on 16 vCPUs (Intel Xeon).", "HSE06 DFPT permittivity and Born charges with their ground state (12 atoms, 36 k-points, 8×8×8 k-mesh for the field's response in a reduced basis, 2×2×2 k-mesh for the exact exchange in that response): 49 min on 32 vCPUs (Intel Xeon).", "Together these used 27 vCPU-hours."]}}